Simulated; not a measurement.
{"step": "Ru(EtCp)2* + O* → Ru(EtCp)* + cyclo[C(CH2CH3)(O)CHCHCHCH]*", "abbreviations": {"EtCp": "ethylcyclopentadienyl, C7H9"}, "face": "Ru(0001)", "about": "Part of a network of reactions for the thermal atomic layer deposition of Ru on itself. The slab was cut from the crystal at rev-vdW-DF2's lattice (a = 2.711, c = 4.276 Å), and is 6.4 Å thick, with its lowest 50% of atoms held. In rev-vdW-DF2's tests of this slab with Cl, CO and an adatom, a finer k-mesh than the energies' moved an energy of adsorption by up to 0.01 eV (0.5%), a wider cell (where the site was the same) by 0.01 eV (0.6%), and more held layers by 0.07 eV (3.3%), where the percentages are of those energies' mean size.", "method": "Plane-wave PAW DFT in our DFT code. rev-vdW-DF2 made the structures and vibrations, from starts that learned potentials proposed, and r²SCAN+rVV10, optB88-vdW and RPBE are single points on those structures. optB88-vdW is close kin to rev-vdW-DF2, so their agreement shows little, and RPBE has no dispersion, so it binds large fragments too weakly. A star marks what is adsorbed. Each fragment is alone in its cell on a clean face, where a film that grows is crowded and rough. Energies are electronic, with no zero-point energy unless they say so. The slab is Ru100, with its lowest 50 atoms held, in a cell of 1.59 nm² by 27.5 Å, with a dipole correction. Its k-mesh is 2×2 shifted for structures and 3×3 shifted for energies, which are extrapolated from a Gaussian smearing of 0.2 eV. Each energy had a search for lower electronic states. rev-vdW-DF2's also tested for a magnet, and the other methods have spin only where it found one. Wavenumbers are with the slab held still, so by the reduced mass the stretch of a bond to one of its atoms is too low, by up to about half where that atom is much the lighter. Reactants and products are each at their lowest found, and apart, from runs that aren't among those timed here. For a metal complex that any cycle doses, a whole silane, H2, O2, O3 and N2O, that is only among the forms in which it lands from the gas. Atoms count as bonded within 1.22 times the sum of their covalent radii plus 0.1 Å, and hollows of different stacking aren't told apart.", "search": "The learned potential PET-MAD began 64 scans, and refined the lowest. Another learned potential climbed from 32 copies of the lowest tops. DFT tried 4 of the lowest paths, and a lower one may exist. Moves between sites and conformers are taken to be faster than the step. One calculator jumped between all these structures, which is the likely cause of any warning on its trajectory's energy.", "known_errors": ["Against 15 barriers of small molecules on Ru, Rh, Ir and NiAl, derived from measurements (three are those of functionals that match molecular beams, one of them RPBE), the mean absolute error was 0.41 eV (46% of the mean size) in rev-vdW-DF2, 0.50 (55%) in r²SCAN+rVV10, 0.35 (39%) in optB88-vdW and 0.16 (18%) in RPBE. On average rev-vdW-DF2 put the 7 from the gas 0.56 eV (77%) too low, the 5 splittings on the surface 0.29 eV (31%) too low and the 3 recombinations 0.28 eV (22%) too high. In rev-vdW-DF2, 29 differences between them of over 0.2 eV (0.87 on average) were 58% off, and 86% had the right sign. So rev-vdW-DF2 missed our pass mark (0.2 eV and 25%, with differences under 50% off and 85% right in sign). RPBE met it. Trends between faces are barely tested. No measured case had a halogen, a precursor or a large ligand, or was on Mo or a silicide.", "In all 26 whole reactions that were checked against tabulated enthalpies (of metal halides, carbonyls and RuO₄), all four methods put the way from the gaseous precursor to the film too far uphill, by a mean 1.6 to 1.9 eV a molecule (47% to 57% of the mean size). Their spread doesn't show this error, and how it's shared among the steps is unknown.", "A random 162 steps were searched again on PET-MAD alone, about three times as hard and from another seed. In rev-vdW-DF2 its top was over 0.1 eV lower (about 14% of a typical barrier) in 24, and that much higher in 11. Only 10 of the lower ones were converged saddles that lead to the products, and those were at most 0.5 eV lower.", "As a test of the program alone, VASP made r²SCAN+rVV10 single points on the same structures for 1099 steps of smaller fragments without spin. Its barriers differed from our DFT code's by a mean 0.004 eV (0.6% of their mean size), and by at most 0.03."], "outcome": "On the lowest proposed path DFT couldn't converge this step's saddle, so the barrier is only an estimate, which may be too high or too low. The top is no stationary point: DFT relaxed it with its reacting coordinates held where PET-MAD's path was highest, and with springs on any other bond within the adsorbate that was about to part. Its distances from the slab were held too, as a first relaxation slid away from that point or was otherwise unsound. ", "reaction_energy_eV": {"rev-vdW-DF2": -0.78, "r²SCAN+rVV10": -0.78, "optB88-vdW": -0.78, "RPBE": -0.3, "range": "0.48 eV, 73% of their mean size (0.00 eV without RPBE)", "signs": "agree"}, "in_rev-vdW-DF2": {"apart": {"Ru(EtCp)2*": "C to 1 Ru (×3); H to 1 Ru", "O*": "O to 3 Ru", "Ru(EtCp)*": "Ru to 3 Ru", "cyclo[C(CH2CH3)(O)CHCHCHCH]*": "O to 2 Ru; C to 1 Ru (×4)"}, "at_the_top": {"bonds_to_the_slab_Å": {"C12–Ru(s)": [2.16, 2.47], "H13–Ru(s)": [1.79], "C14–Ru(s)": [2.1], "H15–Ru(s)": [1.82], "O34–Ru(s)": [1.99, 2.0, 2.01]}, "own_bonds_Å": {"C2–C6": 1.53, "Ru1–C9": 2.26, "C6–C9": 1.51, "Ru1–C10": 2.21, "C9–C10": 1.43, "Ru1–C12": 2.22, "C10–C12": 1.46, "C12–H13": 1.27, "Ru1–C14": 2.23, "C12–C14": 1.5, "C14–H15": 1.24, "Ru1–C16": 2.19, "C9–C16": 1.43, "C14–C16": 1.44, "C18–C22": 1.53, "Ru1–C25": 2.4, "C22–C25": 1.5, "Ru1–C26": 2.22, "C25–C26": 1.43, "Ru1–C28": 2.12, "C26–C28": 1.43, "Ru1–C30": 2.16, "C28–C30": 1.44, "Ru1–C32": 2.29, "C25–C32": 1.44, "C30–C32": 1.42}, "bader_charge_e": -0.93, "bader_charges_e": {"Ru1": 0.62, "C2": 0.04, "C6": 0.07, "C9": -0.06, "C10": -0.1, "C12": -0.29, "C14": -0.28, "C16": -0.1, "C18": 0.02, "C22": 0.04, "C25": -0.06, "C26": -0.11, "C28": -0.11, "C30": -0.1, "C32": -0.11, "O34": -0.88}, "work_function_eV": {"clean": 5.29, "with_it": 3.86}, "d_band_centre_of_the_bonded_atoms_when_clean_eV": -1.46, "largest_move_of_a_slab_atom_Å": 0.12, "wavenumbers_cm-1": "66i 27i 18 25 41 51 89 103 111 124 144 174 210 223 235 258 285 323 334 345 361 375 384 392 396 446 458 461 529 568 574 584 616 624 655 697 734 758 767 804 808 815 825 831 854 884 885 893 940 961 975 1009 1030 1035 1042 1042 1050 1060 1095 1137 1173 1194 1195 1214 1227 1231 1246 1264 1292 1300 1336 1345 1357 1366 1368 1376 1393 1407 1423 1426 1441 1450 1456 1459 1527 1750 2686 2827 2942 2947 2948 2965 2969 2994 3014 3023 3114 3119 3126 3129 3134 3141", "structure_Å": "Ru1 0.00 0.00 3.63; C2 -3.97 -1.50 5.20; H3 -4.17 -0.42 5.19; H4 -4.40 -1.91 6.12; H5 -4.50 -1.94 4.34; C6 -2.47 -1.80 5.13; H7 -2.30 -2.88 5.23; H8 -1.97 -1.33 5.99; C9 -1.80 -1.35 3.85; C10 -2.13 -0.19 3.09; H11 -2.90 0.55 3.34; C12 -1.34 -0.17 1.87; H13 -0.73 0.94 1.78; C14 -0.45 -1.37 1.94; H15 0.75 -1.18 1.76; C16 -0.72 -2.03 3.21; H17 -0.25 -2.95 3.55; C18 3.83 2.66 3.19; H19 4.85 2.76 2.78; H20 3.15 3.17 2.48; H21 3.78 3.19 4.15; C22 3.45 1.18 3.34; H23 4.22 0.64 3.91; H24 3.44 0.70 2.33; C25 2.14 1.01 4.03; C26 1.80 -0.04 4.94; H27 2.41 -0.92 5.13; C28 0.61 0.33 5.64; H29 0.15 -0.23 6.46; C30 0.15 1.58 5.10; H31 -0.72 2.14 5.43; C32 1.07 1.97 4.09; H33 1.00 2.87 3.49; O34 -3.76 -5.34 1.20; Ru(s) -2.42 -1.42 0.04; Ru(s) -1.08 0.91 0.02; Ru(s) 0.36 -1.48 0.01; Ru(s) -5.19 -6.18 0.08; Ru(s) -2.33 -6.18 0.07; Ru(s) -3.77 -3.70 0.07"}}, "notes": ["Ru(EtCp)2* is taken as it lands from the gas, with no full bond from its Ru to the slab. A form with one may be much lower, and may be the one in which it lands on another face.", "Whatever has over nine atoms other than H is in a wider cell than the rest. Each energy is taken against its own cell's clean slab."], "run_times": ["a search for a fragment's poses with the learned potential PET-MAD (133 atoms): 593 s on 16 vCPUs (AMD EPYC).", "a search for a step's saddles with the learned potential PET-MAD (134 atoms): 6,021 s on 16 vCPUs (AMD EPYC).", "rev-vdW-DF2 search for a saddle and its ends in our DFT code, with the learned potential PET-MAD choosing the steps (134 atoms): 13,043 s on 16 vCPUs (AMD EPYC).", "rev-vdW-DF2 relaxation of a slab in our DFT code (100 atoms): 82 s on 16 vCPUs (AMD EPYC).", "rev-vdW-DF2 single point on a slab in our DFT code, with a search for lower electronic states, 3 runs (100 to 134 atoms): 43 to 1,569 s each on 16 vCPUs (AMD EPYC).", "r²SCAN+rVV10 single point on a slab in our DFT code, with a search for lower electronic states, 2 runs (100 to 134 atoms): 330 to 683 s each on 16 vCPUs (AMD EPYC).", "optB88-vdW single point on a slab in our DFT code, with a search for lower electronic states, 2 runs (100 to 134 atoms): 94 to 219 s each on 16 vCPUs (AMD EPYC).", "RPBE single point on a slab in our DFT code, with a search for lower electronic states, 2 runs (100 to 134 atoms): 73 to 160 s each on 16 vCPUs (AMD EPYC).", "searches for saddles and their ends with a learned potential, and not DFT (134 atoms): 39 s on one shared H100.", "rev-vdW-DF2 relaxation of a held top in our DFT code, with the learned potential PET-MAD choosing the steps (134 atoms): 366 s on 16 vCPUs (AMD EPYC).", "rev-vdW-DF2 force constants of an adsorbate by finite differences in our DFT code, 6 runs (134 atoms): 1,810 to 2,392 s each on 16 vCPUs (AMD EPYC)."]}